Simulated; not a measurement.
{"formula": "CaRuO3", "space_group": "R-3c", "property": "relaxed structure and formation energy", "method": {"name": "r²SCAN", "program": "dft", "known_error": "On oxides and halides in our tests, it missed measured formation enthalpies by 0.07 eV per atom and volumes by 1% on average. Its competing phases and elements may have used any of our builds. Put on one zero, their energies agreed within 0.13 meV per atom in nine of ten, but about one magnetic run in fifty ended in another state."}, "notes": ["A learned potential took the relaxation's first steps, and DFT finished it. No distortion of lower symmetry was looked for, except any that an order of spins or orbitals brings, so the crystal may be unstable against one.", "The hull is built from a list of measured and predicted phases of these elements, in the same method. Most of those were relaxed by a learned potential and then loosely by DFT, which in a few left the potential's cell as it was.", "In our tests the cohesive energies of 22 transition metals missed by 0.4 eV per atom on average, and a compound carries its elements' errors in proportion.", "The states at the Fermi level are averaged over about 0.1 eV.", "The formation energy is relative to fcc Ca, hcp Ru and O₂ molecules.", "Without a U, r²SCAN can turn an insulating oxide or halide with moments into a metal.", "The calculation leaves out spin–orbit coupling, which is strong on Ru, and can change or remove the moments, and with them the order and any gap.", "r²SCAN can give a metal moments that are too large, or that the real one lacks, and can choose the wrong order."], "caution": "Some of these results are doubtful; see the notes after them.", "values": {"formation_energy_eV_per_atom": -2.046, "energy_above_hull_meV_per_atom": 30, "cohesive_energy_eV_per_atom": 5.43, "band_gap_eV": 0.0, "states_at_fermi_level_per_eV_per_atom": 0.33, "unenhanced_sommerfeld_coefficient_mJ_per_K2_per_mol_of_atoms": 0.78, "density_g_per_cm3": 5.5, "volume_Å3_per_atom": 11.42, "magnetic_order": "ferromagnetic", "kind_of_order_is_decided_in_this_method": true, "net_moment_μB_per_formula_unit": 2.0, "dimensions_of_bonding": 3, "is_polar": false, "nearest_neighbours_Å": {"Ru–O": 1.98, "Ca–O": 2.29}, "neighbours": {"Ca": "9 O (3 at 2.29 and 6 at 2.73 Å) [3 more O at 3.22 Å]", "Ru": "6 O at 1.98 Å [RuO₆ octahedron]", "O": "2 Ru at 1.98 Å (153° apart) and 3 Ca (1 at 2.29 and 2 at 2.73 Å)"}, "shortest_distances_of_other_pairs_Å": {"Ca–Ru": 3.25, "Ca–Ca": 3.85, "Ru–Ru": 3.85}, "lowest_mixture_of_other_formulas": [{"formula": "Ca3Ru2O7", "space_group": "Cmc2_1", "share_of_atoms": 0.8, "formation_energy_eV_per_atom": -2.258, "structure_is_from": "the Materials Project"}, {"formula": "RuO2", "space_group": "P4_2/mnm", "share_of_atoms": 0.2, "formation_energy_eV_per_atom": -1.193, "structure_is_from": "the Materials Project"}], "energy_above_that_mixture_meV_per_atom": 0}, "measured": ["Measured on CaRuO3 (Pnma): Sommerfeld coefficient 16.8 mJ/(K²·mol of atoms) (fit between 3 and 10 K).", "Measured on CaRuO3 (Pnma): Sommerfeld coefficient 16.8 mJ/(K²·mol of atoms) (polycrystal, specific heat).", "Measured on CaRuO3 (Pnma): band gap 0 eV (a metal, no gap).", "Measured on CaRuO3 (Pnma): volume 11.29 Å³/atom (diffraction)."], "structure": {"cell": {"a": 5.515, "c": 13.002}, "sites": [["Ca", "6a", 0, 0, 0.25], ["Ru", "6b", 0, 0, 0], ["O", "18e", 0.4154, 0, 0.25]], "relaxed_in": "r²SCAN", "before_relaxation": {"source": "a calculated one from the Open Quantum Materials Database", "space_group": "R-3c", "cell": {"a": 5.521, "c": 13.049}, "sites": [["Ca", "6a", 0, 0, 0.25], ["Ru", "6b", 0, 0, 0], ["O", "18e", 0.4109, 0, 0.25]]}}, "notes_on_the_results": {"notes": ["Through its 9 O, Ca shares faces with 2 Ru, edges with 6 Ca and 6 Ru, and corners with 6 Ca. Through its 6 O, Ru shares faces with 2 Ca, edges with 6 Ca, and corners with 6 Ru (Ru–O–Ru 153°).", "The crystal lies 30 meV per atom above another structure of this formula, a measured one (COD 1533864) in space group Pnma. That structure has a formation energy of −2.075 eV per atom and 11.3 Å³ per atom, and is listed with 20 atoms in its primitive cell. On its own mesh of k-points, that structure's gap is zero in r²SCAN (a full calculation may find another magnetic order, and a gap that differs by about 1 eV).", "The Ru ions lie on a symmetry axis and, by a rough count from the net moment, may have their d level partly filled, and no run started from a Jahn–Teller distortion that alternates from ion to ion. So r²SCAN could have missed a gap that needs such a distortion, or an order of the orbitals or charges."]}, "run_times": {"relaxation_and_ground_state": ["The learned potential PET-MAD, first guess at the structure, which DFT may not use (10 atoms): 17 s on 4 vCPUs (AMD EPYC).", "r²SCAN single point, 7 runs: from 7 s (10 atoms, 6×6×6 k-mesh, light settings) to 21 s (20 atoms, 108 k-points, spin-polarised, light settings) on 4 vCPUs, summing to 90 s.", "r²SCAN single point, 7 runs (spin-polarised): from 9 s (20 atoms, 108 k-points, light settings) to 84 s (40 atoms, 256 k-points) on 16 vCPUs (AMD EPYC), summing to 2.8 min.", "r²SCAN relaxation, 8 runs (spin-polarised): from 12 s (10 atoms, 7×7×7 k-mesh, 5 steps) to 50 s (40 atoms, 100 k-points, 4 steps) on 16 vCPUs, summing to 4.5 min.", "r²SCAN single point with band energies, 2 runs (10 atoms, 1,024 k-points, spin-polarised): 10 s (bands at 8 k-points) and 18 s (bands at 189 k-points) on 16 vCPUs (AMD EPYC).", "Together these used 2.2 vCPU-hours."]}}